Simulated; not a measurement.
{"formula": "Sc6Ge2BiTe3", "space_group": "C2/m", "property": "relaxed structure and formation energy", "method": {"name": "r²SCAN", "program": "dft", "known_error": "On compounds other than oxides and halides in our tests, it missed measured formation enthalpies by 0.06 eV per atom and volumes by 1.6% on average. Its competing phases and elements may have used any of our builds. Put on one zero, their energies agreed within 0.13 meV per atom in nine of ten, but about one magnetic run in fifty ended in another state."}, "notes": ["A learned potential took the relaxation's first steps, and DFT finished it. No distortion of lower symmetry was looked for, except any that an order of spins or orbitals brings, so the crystal may be unstable against one.", "The values with spin–orbit coupling rest on a further run, with no atom moved. All the others leave it out.", "The hull is built from a list of measured and predicted phases of these elements, in the same method. Most of those were relaxed by a learned potential and then loosely by DFT, which in a few left the potential's cell as it was.", "In our tests the cohesive energies of 22 transition metals missed by 0.4 eV per atom on average, and a compound carries its elements' errors in proportion.", "Without spin–orbit coupling, which lowers free atoms of Tl, Pb, Bi and Po, the cohesive energy is too high.", "The states at the Fermi level are averaged over about 0.1 eV.", "A label such as Sc1 counts that element's sites, in the structure's order.", "Our list of phases has no other structure of this formula, so none was compared."], "structure": {"cell": {"a": 17.926, "b": 4.076, "c": 8.254, "beta": 103.66}, "sites": [["Sc", "4i", 0.1702, 0, 0.1155], ["Sc", "4i", 0.1754, 0, 0.5668], ["Sc", "4i", 0.4862, 0, 0.7435], ["Ge", "4i", 0.3315, 0, 0.6627], ["Bi", "2a", 0, 0, 0], ["Te", "2c", 0, 0, 0.5], ["Te", "4i", 0.3372, 0, 0.1656]], "relaxed_in": "r²SCAN", "before_relaxation": {"source": "a calculated one from the Alexandria database", "space_group": "C2/m", "cell": {"a": 17.916, "b": 4.079, "c": 8.272, "beta": 103.56}, "sites": [["Sc", "4i", 0.1709, 0, 0.1158], ["Sc", "4i", 0.1746, 0, 0.5675], ["Sc", "4i", 0.4864, 0, 0.7421], ["Ge", "4i", 0.3311, 0, 0.6622], ["Bi", "2a", 0, 0, 0], ["Te", "2c", 0, 0, 0.5], ["Te", "4i", 0.3379, 0, 0.1652]]}}, "values": {"formation_energy_eV_per_atom": -1.16, "energy_above_hull_meV_per_atom": 15, "cohesive_energy_eV_per_atom": 4.58, "band_gap_eV": 0.0, "states_at_fermi_level_per_eV_per_atom": 0.25, "unenhanced_sommerfeld_coefficient_mJ_per_K2_per_mol_of_atoms": 0.59, "density_g_per_cm3": 5.71, "volume_Å3_per_atom": 24.42, "magnetic_order": "none", "formation_energy_with_spin_orbit_eV_per_atom": -1.152, "band_gap_with_spin_orbit_eV": 0.0, "states_at_fermi_level_with_spin_orbit_per_eV_per_atom": 0.27, "dimensions_of_bonding": 3, "is_polar": false, "nearest_neighbours_Å": {"Sc–Ge": 2.7, "Sc–Bi": 2.91, "Sc–Te": 2.91}, "neighbours": {"Sc1": "2 Ge at 2.74 Å, 3 Te (1 at 2.92 and 2 at 3.07 Å) and 1 Bi at 2.97 Å", "Sc2": "3 Ge (1 at 2.72 and 2 at 2.76 Å) and 3 Te (2 at 3.05 and 1 at 3.06 Å)", "Sc3": "1 Ge at 2.70 Å, 2 Bi at 2.91 Å and 3 Te (2 at 2.91 and 1 at 3.08 Å)", "Ge": "6 Sc at 2.70 to 2.76 Å [octahedron, angles 84 to 96°]", "Bi": "6 Sc (4 at 2.91 and 2 at 2.97 Å) [octahedron, angles 82 to 98°]", "Te1": "6 Sc (4 at 2.91 and 2 at 3.06 Å) [TeSc₆ octahedron, angles 83 to 97°]", "Te2": "6 Sc at 2.92 to 3.08 Å [TeSc₆ octahedron, angles 82 to 96°]"}, "shortest_distances_of_other_pairs_Å": {"Sc–Sc": 3.7}, "lowest_mixture_of_other_formulas": [{"formula": "Sc3GeTe2", "space_group": "Fddd", "share_of_atoms": 0.5, "formation_energy_eV_per_atom": -1.263, "structure_is_from": "Alexandria"}, {"formula": "Sc2GeTe", "space_group": "P6_3/mmc", "share_of_atoms": 0.333, "formation_energy_eV_per_atom": -1.204, "structure_is_by_analogy": true}, {"formula": "ScBi", "space_group": "P6_3/mmc", "share_of_atoms": 0.167, "formation_energy_eV_per_atom": -0.85, "structure_is_from": "our own calculations"}], "energy_above_that_mixture_meV_per_atom": 15}, "notes_on_the_results": {"notes": ["Through its 3 Te, each Sc shares edges with 3 Sc, and corners with 9 Sc (Sc–Te–Sc 82 to 180°). That count leaves out Ge and Bi.", "The formation energy is relative to hcp Sc (ferromagnetic in r²SCAN, unlike the real metal; the moments lower that metal by about 40 meV per Sc atom), diamond Ge, rhombohedral Bi and trigonal Te.", "No lower state came from starting with parallel spins."]}, "run_times": {"relaxation_and_ground_state": ["The learned potential PET-MAD, first guess at the structure, which DFT may not use (12 atoms): 13 s on 4 vCPUs (AMD EPYC).", "r²SCAN single point, 2 runs (12 atoms): 15 s (135 k-points, light settings) and 20 s (36 k-points, spin-polarised) on 4 vCPUs (AMD EPYC).", "r²SCAN single point, 3 runs (12 atoms): from 11 s to 14 s (both of those: 135 k-points, spin-polarised, light settings) on 16 vCPUs (AMD EPYC), summing to 37 s.", "r²SCAN relaxation (12 atoms, 162 k-points, 5 steps): 20 s on 16 vCPUs (AMD EPYC).", "r²SCAN single point with band energies (12 atoms, 160 k-points, bands at 225 k-points): 21 s on 16 vCPUs (AMD EPYC).", "r²SCAN single point with density of states (12 atoms, 80 k-points, 640-point k-mesh for the density of states): 17 s on 16 vCPUs (AMD EPYC).", "r²SCAN+SOC single point with density of states (12 atoms, 80 k-points, 640-point k-mesh for the density of states): 60 s on 16 vCPUs (AMD EPYC).", "Together these used 45 vCPU-minutes."]}}